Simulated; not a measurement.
{"formula": "Ga8As7P", "space_group": "F-43m", "property": "core-level binding energy in X-ray photoemission", "of": {"line": "P 2p3/2"}, "method": {"name": "HSE06 without the valence electrons' spin–orbit coupling, with a core electron taken out of one atom in a supercell of 64 atoms, and the valence electrons relaxed (ΔSCF)", "program": "dft", "known_error": "In our tests without moments, this calculation in HSE06 missed 25 measured lines of B to Ti by 0.45 eV on average, mostly on the low side."}, "notes": ["The hole leaves the supercell charged. The DFT code adds 0.16 eV for its periodic images, with the electrons' permittivity of 11.3 that it gives in r²SCAN.", "Counted from the valence band's top, an energy tells as much of that top as of the atom's charge, and a spectrum that is counted from the Fermi level would lie higher.", "The energies are the calculation's own, with no measured line to set their scale. In the supercell, the DFT code's search for a lower state of the electrons was off. Satellites, vibrations and surfaces are left out.", "The remaining notes are on the crystal's structure and ground state.", "The gap in r²SCAN is typically 20 to 30% too narrow, by our tests."], "structure": {"cell": {"a": 11.278}, "sites": [["Ga", "16e", 0.1251, 0.1251, 0.1251], ["Ga", "16e", 0.6227, 0.6227, 0.6227], ["As", "4a", 0, 0, 0], ["As", "24g", -0.0001, 0.25, 0.25], ["P", "4b", 0.5, 0.5, 0.5]], "relaxed_in": "r²SCAN", "starting_structure": "an ordered model of a disordered alloy, made by putting other elements into a structure from the Materials Project or the Crystallography Open Database and relaxing it with the learned potential PET-OMat"}, "values": {"binding_energy_from_the_valence_band_top_eV": 128.36, "counted_from": "the valence band's top"}, "ground_state": {"method": "r²SCAN", "program": "dft", "energy_above_hull_meV_per_atom": 3, "magnetic_order": "none"}, "notes_on_the_results": {"notes": ["The same calculation in plain r²SCAN gives 130.41 eV. Part of that difference is the core's own, and alike in all of the element's crystals."]}, "run_times": {"this_property": ["HSE06 single point (16 atoms, 32 k-points): 45 s on 16 vCPUs (AMD EPYC).", "r²SCAN DFPT permittivity and Born charges with their ground state (16 atoms, 5×5×5 k-mesh, further k-points of its own for the field's response): 34 s on 16 vCPUs (AMD EPYC).", "pydefect, image-charge correction: 2 s on 4 vCPUs (AMD EPYC).", "HSE06 ΔSCF core-level binding energy from a ground state and a spin-polarised core-hole run (64 atoms, 2×2×2 k-mesh): 40 min on 32 vCPUs (Intel Xeon).", "r²SCAN single point (16 atoms, 32 k-points): 13 s on 4 vCPUs (Intel Xeon).", "r²SCAN ΔSCF core-level binding energy from a ground state and a spin-polarised core-hole run (64 atoms, 2×2×2 k-mesh): 1.9 min on 16 vCPUs (AMD EPYC).", "Together these used 22 vCPU-hours."]}}